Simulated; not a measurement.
{"formula": "Sr3(BO3)P", "space_group": "P6_3/mmc", "property": "point defect", "of": {"defect": "C on P's site"}, "method": {"name": "HSE06 supercell at one k-point, with the atoms held where r²SCAN left them after a search in PBEsol, and corrected for its size", "program": "VASP 6.6.1, with our DFT code for the band gap and the permittivities, and pydefect 0.10.1 for the correction", "known_error": "Only two deep acceptors' levels were checked, which were 0.06 and 0.13 eV deeper than measured."}, "notes": ["Charges from +3 to −1 were calculated, in a supercell of 64 atoms whose images lie 10.5 Å apart. There, at one mean-value k-point, away from Γ, VASP relaxed 21 defect structures with PBEsol, and then, with r²SCAN, the best at each charge that the defect held. A relaxation stops, often at its first step in the second functional, once it is predicted to gain under 4 meV more in the first or 8 meV in the second, and that gain is counted. One that runs out of steps may have up to 50 meV left. The size correction (after Kumagai and Oba) uses a static permittivity of 10.5 to 12.6 by axis.", "Each charge's spin was chosen at a k-point that splits degenerate levels, and in PBEsol unless another came close there, so a higher one may be the true one. Only the nearest neighbours are listed, so longer bonds may be left out.", "The remaining notes are on the crystal's structure and ground state.", "The gap in r²SCAN is typically 20 to 30% too narrow, by our tests."], "caution": "Some of these results are doubtful; see the notes after them.", "structure": {"cell": {"a": 5.262, "c": 12.742}, "sites": [["Sr", "2b", 0, 0, 0.25], ["Sr", "4f", "1/3", "2/3", 0.6009], ["B", "2c", "1/3", "2/3", 0.25], ["P", "2a", 0, 0, 0], ["O", "6h", 0.4845, 0.969, 0.25]], "relaxed_in": "r²SCAN", "starting_structure": "a measured one from the Crystallography Open Database"}, "values": {"host_band_gap_eV": 2.91, "stable_charges": [2, 1, 0, -1], "transition_levels": [{"charges": "+2/+1", "above_valence_band_eV": 0.21, "below_conduction_band_eV": 2.69}, {"charges": "+1/0", "above_valence_band_eV": 1.06, "below_conduction_band_eV": 1.85}, {"charges": "0/-1", "above_valence_band_eV": 1.83, "below_conduction_band_eV": 1.08}]}, "ground_state": {"method": "r²SCAN", "program": "our DFT code", "energy_above_hull_meV_per_atom": 0, "magnetic_order": "none"}, "notes_on_the_results": {"notes": ["VASP then ran HSE06 on four of the defect's structures and on the perfect cell, with the atoms held. Those are the states that were stable in r²SCAN or might become so, and the hybrid hasn't tested any other charge. The valence-band top is the perfect cell's highest level, moved by r²SCAN's step from its k-point to the true top, and the gap of 2.9 eV is HSE06's by our DFT code.", "As the Fermi level rises through the gap, the defect's charge goes from +2 to +1, then 0, then −1. (+2/+1) lies 0.21 eV above the valence-band top and 2.69 eV below the conduction-band bottom. (+1/0) lies 1.06 eV above the valence-band top and 1.85 eV below the conduction-band bottom. (0/−1) lies 1.83 eV above the valence-band top and 1.08 eV below the conduction-band bottom.", "Counting from the valence-band top, the study from r²SCAN's energies, in the same gap, has (+2/+1) at 0.22 eV; (+1/0) at 0.96 eV; (0/−1) at 1.87 eV.", "At a charge of −1, it has 8 Sr at 2.92 to 3.44 Å, where P had 8 Sr at 3.19 to 3.30 Å. At a charge of 0, with one unpaired electron and 84% of the atoms' spin on one C, it has 8 Sr at 2.91 to 3.30 Å, where P had 8 Sr at 3.19 to 3.30 Å. At a charge of +1, with two unpaired electrons and 88% of the atoms' spin on one C, it has 8 Sr at 3.14 to 3.41 Å, where P had 8 Sr at 3.19 to 3.30 Å. At a charge of +2, with three unpaired electrons and 90% of the atoms' spin on one C, it has 8 Sr at 3.26 to 3.48 Å, where P had 8 Sr at 3.19 to 3.30 Å.", "That near the valence-band top, and at so high a charge, (+2/+1) may not lie in the gap at all, given the error of the correction for the cell's size.", "In the study in r²SCAN, the last hole at a charge of +2 is bound hardly more deeply, if at all, than one that traps itself in the perfect crystal, which gains 0.20 eV with its self-interaction avoided. So it may belong or pass to the host, and that charge may not be stable. HSE06 often makes so wide a gap too narrow, by a few tenths of an eV or, in the widest, by over 2 eV, so levels may lie further from one edge or both than is given, and one just inside the true gap may be missed."]}, "run_times": {"this_property": ["Our DFT code, r²SCAN single point (16 atoms, 50 k-points): 11 s on 4 vCPUs (AMD EPYC).", "Our DFT code, HSE06 single point with band energies (16 atoms, 50 k-points, bands at 2 k-points): 55 s on 16 vCPUs (AMD EPYC).", "Our DFT code, r²SCAN single point with band energies (16 atoms, 108 k-points, bands at 4 k-points): 12 s on 4 vCPUs (AMD EPYC).", "Our DFT code, r²SCAN DFPT Γ-point phonons, permittivity and Born charges with their ground state (16 atoms, 75 k-points, further k-points of its own for the field's response): 39 s on 16 vCPUs (AMD EPYC).", "pydefect, finite-size charge corrections, 24 runs: 2 to 3 s each on 4 vCPUs (AMD EPYC), summing to 53 s.", "Its runs, timed or not, include those on the perfect crystal, and the semilocal search for the defect's structures."]}}